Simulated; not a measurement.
{"formula": "AlAmTaO5", "space_group": "C2/c", "property": "magnetic ground state among collinear orders", "method": {"name": "r²SCAN", "program": "dft", "known_error": "On compounds of Ce, Yb and the actinides in our tests, it told rightly whether a magnet has a net moment or is an antiferromagnet in 29 of 41, and gave moments to 30 of 43 that have no magnetic order."}, "notes": ["The moments are spins alone, and a site's is that within a sphere whose radius is about 0.4 of its atom's shortest bond.", "The values with spin–orbit coupling rest on a further run, with no atom moved and the spins started along c. All the others leave it out.", "Nearly all the compounds of Am from which the hull is built are copies of like elements' compounds, so a missing competing phase is likelier than usual.", "A partly filled 5f shell has several states in r²SCAN, and a calculation can end in one that is up to 0.1 eV per atom above the lowest, with another gap and another ranking of the magnetic orders. In our tests against measurement, r²SCAN bound trivalent americium too weakly, by about 0.8 eV for each Am atom, and tetravalent by 0.4. So it can make americium divalent where it really isn't.", "The moments on americium are the spins alone, without the orbital moment. In trivalent americium, the usual kind, the orbital moment cancels the spin, so americium may really have no moment.", "r²SCAN puts the filled 5f levels of americium too high and the empty ones too low, so the real gap may be much wider than r²SCAN's, as it was by 1.5 to 2 eV in our tests of three dioxides.", "With spin–orbit coupling a gap in r²SCAN is usually too narrow, so it needn't be nearer the real one than the gap without."], "caution": "Some of these results are doubtful; see the notes after them.", "structure": {"cell": {"a": 6.913, "b": 9.117, "c": 7.454, "beta": 114.91}, "sites": [["Al", "4e", 0, 0.3156, 0.25], ["Am", "4e", 0, 0.6697, 0.25], ["Ta", "4a", 0, 0, 0], ["O", "4e", 0, 0.9372, 0.25], ["O", "8f", 0.0917, 0.2066, 0.1048], ["O", "8f", 0.197, 0.438, 0.4049]], "relaxed_in": "r²SCAN", "starting_structure": "a guess, made by putting other elements into another crystal's structure, with its cell estimated from like compounds, by learned potentials and a fit to DFT's volumes"}, "values": {"magnetic_order": "antiferromagnetic", "kind_of_order_is_decided_in_this_method": true, "net_moment_μB_per_formula_unit": 0.0, "site_moments_μB": {"Am": [6.08, -6.08]}, "with_spin_orbit": {"sizes_of_spin_moments_μB": {"Am": 5.87}}, "without_it_on_the_same_k_points": {"sizes_of_spin_moments_μB": {"Am": 6.08}}, "list_of_orders": [{"order": "the ground state's order (spins opposed in all of the Am–Am pairs at 4.14 Å, all at 4.84 Å and none at 5.72 Å)", "energy_meV_per_magnetic_atom": -6.5}, {"order": "spins opposed in half of the Am–Am pairs at 4.14 Å, none at 4.84 Å and half at 5.72 Å", "energy_meV_per_magnetic_atom": -5.2}, {"order": "spins opposed in all of the Am–Am pairs at 4.14 Å, half at 4.84 Å and half at 5.72 Å", "energy_meV_per_magnetic_atom": -4.8}, {"order": "spins opposed in none of the Am–Am pairs at 4.14 Å, all at 4.84 Å and all at 5.72 Å", "energy_meV_per_magnetic_atom": -4.2}, {"order": "parallel spins", "energy_meV_per_magnetic_atom": 0}]}, "ground_state": {"method": "r²SCAN", "program": "dft", "energy_above_hull_meV_per_atom": 15}, "notes_on_the_results": {"notes": ["By their coarse meshes of k-points, the list's energies can be several meV off.", "Spins are opposed in all of the Am–Am pairs at 4.14 Å and in all at 4.84 Å. The spins form alternating (001) layers, 3.4 Å apart.", "This is the lowest state found from ten collinear starts. The list's distances and energies, per Am, are from rougher runs with fewer k-points, on the structure relaxed from parallel spins. With the full k-points, and relaxed only where that promised a gain, this state lies 6.5 meV per Am below parallel spins. Relaxing this order promised next to no gain, so its structure is the one to which the parallel start relaxed. The list leaves out further states, from −3.6 up."]}}